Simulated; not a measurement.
{"formula": "YFe2O4", "space_group": "C2/m", "property": "altermagnetism and spin splitting", "method": {"name": "r²SCAN+U (U = 2.5 eV on Fe)", "program": "dft", "known_error": "Its classing of a given order agreed with a second analysis for all 137 antiferromagnets in our tests, so it is as sure as the calculated order and structure."}, "notes": ["These values belong to the calculated collinear order, which may well not be the real one, and another order would have others.", "In the calculated order, spins are parallel out to 3.05 Å, and opposed in all of the Fe–Fe pairs at 3.08 Å and in 2/3 at 3.51 Å. The real crystal's pattern can be another.", "The remaining notes are on the crystal's structure and ground state.", "A real form can lie above another if it is made at high pressure or temperature. DFT can also misrank two forms, as r²SCAN puts rutile above anatase, and hcp Co above bcc.", "r²SCAN+U can choose the wrong magnetic order, or give one to a crystal that really has none.", "With a U, an order of the d orbitals can distort a crystal far more than it really does."], "caution": "The crystal's structure or ground state is in some doubt; see the notes after the results.", "values": {"is_altermagnet": false, "largest_spin_moment_within_a_sphere_μB": 3.62}, "structure": {"cell": {"a": 6.093, "b": 3.51, "c": 8.498, "beta": 103.59}, "sites": [["Y", "2a", 0, 0, 0], ["Fe", "4i", 0.2144, 0, 0.6389], ["O", "4i", 0.129, 0, 0.3845], ["O", "4i", 0.2923, 0, 0.8749]], "relaxed_in": "r²SCAN+U (U = 2.5 eV on Fe)", "starting_structure": "a calculated one from the Materials Project"}, "ground_state": {"method": "r²SCAN+U", "program": "dft", "energy_above_hull_meV_per_atom": 62, "magnetic_order": "antiferromagnetic"}, "notes_on_the_results": {"notes": ["It isn't an altermagnet, since a translation takes one spin's atoms to the other's, which makes the two spins' bands the same at every k-point. None of the orders that were searched is one.", "The remaining notes are on the crystal's structure and ground state.", "The crystal's structure is within 0.1 Å of space group R-3m.", "The crystal's relaxation began in space group R-3m with 7 atoms in the primitive cell, and didn't keep that symmetry.", "Another structure of this formula, one from the Materials Project in space group P2_1/m, lies 27 meV per atom below the crystal.", "The lowest calculated mixture of competing phases rests on the fitted energy of Fe, with which that metal's compounds are usually off by 0.1 eV for each of its atoms, and seldom by over 0.3. Alloys and other metal-rich compounds of Fe are left out in r²SCAN+U, and one of them might lower the mixture.", "The crystal comes out as a metal with its U, which suits insulators: a U favours moments, and an order of charges or orbitals that would open a gap can be missed."]}}